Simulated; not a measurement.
{"series": "The ions of Hf(SiH3)₄₋ₙClₙ, in the gas", "what_changes": "the number of SiH3 ligands that Cl replaces, n", "about": "These values are gathered from the members' own records, and the series may have further members that aren't given here. A pair of members is compared in the methods that have both. The methods disagree on it if two put it in opposite orders, each by more than any stated margin, and it's otherwise too close to tell if one is within that margin. Signs are counted likewise. A percentage is null where the mean size is within the margin. Agreement between methods doesn't show that they're right.", "quantities": [{"quantity": "the vertical ionisation energy, in eV", "methods_and_checks": ["Single points in PySCF, in a triple-zeta basis with diffuse functions (quadruple zeta for CCSD(T)), on ωB97X-D3(BJ) structures, with a shared spin–orbit shift and, unless the value is vertical, zero-point energy. A member may never have been made. The check that follows covers only the members that are marked as within it. On 24 measured vertical ionisation energies of transition metals' compounds (d⁰ and d¹⁰ halides and oxides, metallocenes and two carbonyls), ωB97M-V is off by a mean of 0.22 eV (2.3%), which passes the limit of 5% that was set beforehand, as do its trends."], "members": [{"member": "Hf(SiH3)4", "ωB97M-V": 9.03, "PBE0-D3(BJ)": 8.71, "r²SCAN-D4": 8.53, "B2GP-PLYP-D3(BJ)": 8.93, "CCSD(T)": 9.17}, {"member": "Hf(SiH3)Cl3", "ωB97M-V": 9.81, "PBE0-D3(BJ)": 9.61, "r²SCAN-D4": 9.51, "B2GP-PLYP-D3(BJ)": 9.66, "CCSD(T)": 9.73}, {"member": "HfCl4", "ωB97M-V": 11.99, "PBE0-D3(BJ)": 11.47, "r²SCAN-D4": 11.15, "B2GP-PLYP-D3(BJ)": 11.83, "CCSD(T)": 12.06}], "agreement": {"margin": 0.05, "all methods": {"on_each_member's_sign": {"agree": 3, "disagree": 0}, "on_each_pair's_order": {"agree": 3, "disagree": 0}}, "PBE0-D3(BJ) against ωB97M-V": {"on_each_member's_sign": {"agree": 3, "disagree": 0}, "on_each_pair's_order": {"agree": 3, "disagree": 0}, "mean_difference": -0.347, "mean_absolute_difference_as_percent_of_the_mean_size": 3.4, "mean_absolute_difference_in_changes_between_members_as_percent_of_their_mean_size": 10.8}, "r²SCAN-D4 against ωB97M-V": {"on_each_member's_sign": {"agree": 3, "disagree": 0}, "on_each_pair's_order": {"agree": 3, "disagree": 0}, "mean_difference": -0.547, "mean_absolute_difference_as_percent_of_the_mean_size": 5.3, "mean_absolute_difference_in_changes_between_members_as_percent_of_their_mean_size": 18.2}, "B2GP-PLYP-D3(BJ) against ωB97M-V": {"on_each_member's_sign": {"agree": 3, "disagree": 0}, "on_each_pair's_order": {"agree": 3, "disagree": 0}, "mean_difference": -0.137, "mean_absolute_difference_as_percent_of_the_mean_size": 1.3, "mean_absolute_difference_in_changes_between_members_as_percent_of_their_mean_size": 2.0}, "CCSD(T) against ωB97M-V": {"on_each_member's_sign": {"agree": 3, "disagree": 0}, "on_each_pair's_order": {"agree": 3, "disagree": 0}, "mean_difference": 0.0433, "mean_absolute_difference_as_percent_of_the_mean_size": 0.9, "mean_absolute_difference_in_changes_between_members_as_percent_of_their_mean_size": 7.4}}}, {"quantity": "the adiabatic ionisation energy, in eV", "methods_and_checks": ["Single points in PySCF, in a triple-zeta basis with diffuse functions (quadruple zeta for CCSD(T)), on ωB97X-D3(BJ) structures, with a shared spin–orbit shift and, unless the value is vertical, zero-point energy. A member may never have been made. Each ion has the lowest form that any start reached. Other isomers weren't searched for, and may lie lower. The check that follows covers only the members that are marked as within it. On 23 measured adiabatic ionisation energies of transition metals' compounds (small oxides, carbonyls, Cp compounds and three monofluorides), ωB97M-V is off by a mean of 0.22 eV (2.9%), which passes the limit of 5% that was set beforehand, as do its trends."], "members": [{"member": "Hf(SiH3)4", "note": "Hf(SiH3)4⁺ has 3 new Hf–H contacts at a bonding distance (1.99, 2.06, 2.14 Å) and 1 new Si–Si contact at a bonding distance (2.35 Å). So this value isn't comparable with an intact ion's.", "ωB97M-V": 6.87, "PBE0-D3(BJ)": 6.75, "r²SCAN-D4": 6.73, "B2GP-PLYP-D3(BJ)": 6.89, "CCSD(T)": 7.02}, {"member": "Hf(SiH3)Cl3", "ωB97M-V": 9.06, "PBE0-D3(BJ)": 8.88, "r²SCAN-D4": 8.82, "B2GP-PLYP-D3(BJ)": 8.92, "CCSD(T)": 9.0}, {"member": "HfCl4", "ωB97M-V": 11.42, "PBE0-D3(BJ)": 11.23, "r²SCAN-D4": 11.2, "B2GP-PLYP-D3(BJ)": 11.41, "CCSD(T)": 11.51}], "agreement": {"margin": 0.05, "all methods": {"on_each_member's_sign": {"agree": 3, "disagree": 0}, "on_each_pair's_order": {"agree": 3, "disagree": 0}}, "PBE0-D3(BJ) against ωB97M-V": {"on_each_member's_sign": {"agree": 3, "disagree": 0}, "on_each_pair's_order": {"agree": 3, "disagree": 0}, "mean_difference": -0.163, "mean_absolute_difference_as_percent_of_the_mean_size": 1.8, "mean_absolute_difference_in_changes_between_members_as_percent_of_their_mean_size": 1.5}, "r²SCAN-D4 against ωB97M-V": {"on_each_member's_sign": {"agree": 3, "disagree": 0}, "on_each_pair's_order": {"agree": 3, "disagree": 0}, "mean_difference": -0.2, "mean_absolute_difference_as_percent_of_the_mean_size": 2.2, "mean_absolute_difference_in_changes_between_members_as_percent_of_their_mean_size": 2.2}, "B2GP-PLYP-D3(BJ) against ωB97M-V": {"on_each_member's_sign": {"agree": 3, "disagree": 0}, "on_each_pair's_order": {"agree": 3, "disagree": 0}, "mean_difference": -0.0433, "mean_absolute_difference_as_percent_of_the_mean_size": 0.6, "mean_absolute_difference_in_changes_between_members_as_percent_of_their_mean_size": 3.5}, "CCSD(T) against ωB97M-V": {"on_each_member's_sign": {"agree": 3, "disagree": 0}, "on_each_pair's_order": {"agree": 3, "disagree": 0}, "mean_difference": 0.06, "mean_absolute_difference_as_percent_of_the_mean_size": 1.1, "mean_absolute_difference_in_changes_between_members_as_percent_of_their_mean_size": 4.6}}}, {"quantity": "the adiabatic electron affinity, in eV", "methods_and_checks": ["Single points in PySCF, in a triple-zeta basis with diffuse functions (quadruple zeta for CCSD(T)), on ωB97X-D3(BJ) structures, with a shared spin–orbit shift and, unless the value is vertical, zero-point energy. A member may never have been made. Each ion has the lowest form that any start reached. Other isomers weren't searched for, and may lie lower. The check that follows covers only the members that are marked as within it. On 36 measured adiabatic electron affinities of transition metals' compounds (mostly oxides and carbonyls, with only two halides), ωB97M-V is off by a mean of 0.20 eV (9.8%), which passes the limit of 12% that was set beforehand, as do its trends."], "members": [{"member": "Hf(SiH3)4", "ωB97M-V": 2.3, "PBE0-D3(BJ)": 2.24, "r²SCAN-D4": 2.23, "B2GP-PLYP-D3(BJ)": 2.09, "CCSD(T)": 2.21}, {"member": "Hf(SiH3)Cl3", "ωB97M-V": 1.38, "PBE0-D3(BJ)": 1.34, "r²SCAN-D4": 1.34, "B2GP-PLYP-D3(BJ)": 1.24, "CCSD(T)": 1.32}, {"member": "HfCl4", "ωB97M-V": 1.18, "PBE0-D3(BJ)": 1.12, "r²SCAN-D4": 1.12, "B2GP-PLYP-D3(BJ)": 1.07, "CCSD(T)": 1.14}], "agreement": {"margin": 0.05, "all methods": {"on_each_member's_sign": {"agree": 3, "disagree": 0}, "on_each_pair's_order": {"agree": 3, "disagree": 0}}, "PBE0-D3(BJ) against ωB97M-V": {"on_each_member's_sign": {"agree": 3, "disagree": 0}, "on_each_pair's_order": {"agree": 3, "disagree": 0}, "mean_difference": -0.0533, "mean_absolute_difference_as_percent_of_the_mean_size": 3.3, "mean_absolute_difference_in_changes_between_members_as_percent_of_their_mean_size": 1.8}, "r²SCAN-D4 against ωB97M-V": {"on_each_member's_sign": {"agree": 3, "disagree": 0}, "on_each_pair's_order": {"agree": 3, "disagree": 0}, "mean_difference": -0.0567, "mean_absolute_difference_as_percent_of_the_mean_size": 3.5, "mean_absolute_difference_in_changes_between_members_as_percent_of_their_mean_size": 2.7}, "B2GP-PLYP-D3(BJ) against ωB97M-V": {"on_each_member's_sign": {"agree": 3, "disagree": 0}, "on_each_pair's_order": {"agree": 3, "disagree": 0}, "mean_difference": -0.153, "mean_absolute_difference_as_percent_of_the_mean_size": 9.5, "mean_absolute_difference_in_changes_between_members_as_percent_of_their_mean_size": 8.9}, "CCSD(T) against ωB97M-V": {"on_each_member's_sign": {"agree": 3, "disagree": 0}, "on_each_pair's_order": {"agree": 3, "disagree": 0}, "mean_difference": -0.0633, "mean_absolute_difference_as_percent_of_the_mean_size": 3.9, "mean_absolute_difference_in_changes_between_members_as_percent_of_their_mean_size": 4.5}}}, {"quantity": "the peak of the total cross section for ionisation by electrons, in Å²", "methods_and_checks": ["The binary-encounter-Bethe (BEB) model, on PySCF's Hartree–Fock orbitals with its threshold moved to DFT's ionisation energy, or on G₀W₀'s levels from ωB97X-D3(BJ). Both have core potentials beyond Ne. On 1 measured peak cross section of a transition metal's compound, BEB on Hartree–Fock's levels is off by 0.30 Å² (2.0%), but that is too few to judge."], "members": [{"member": "Hf(SiH3)4", "BEB on Hartree–Fock's levels": 23.4, "BEB on G₀W₀'s levels": 24.9}, {"member": "Hf(SiH3)Cl3", "BEB on Hartree–Fock's levels": 16.8, "BEB on G₀W₀'s levels": 18.9}, {"member": "HfCl4", "BEB on Hartree–Fock's levels": 15.4, "BEB on G₀W₀'s levels": 17.0}], "agreement": {"BEB on G₀W₀'s levels against BEB on Hartree–Fock's levels": {"on_each_member's_sign": {"agree": 3, "disagree": 0}, "on_each_pair's_order": {"agree": 3, "disagree": 0}, "mean_difference": 1.73, "mean_absolute_difference_as_percent_of_the_mean_size": 9.4, "mean_absolute_difference_in_changes_between_members_as_percent_of_their_mean_size": 7.5}}}, {"quantity": "the mean static electronic polarisability, in Å³", "methods_and_checks": ["ωB97M-V without its VV10 term, in PySCF, with all electrons in x2c-TZVPPall and diffuse functions. The polarisability is the electronic part alone, from the dipole in small static fields. The check that follows covers only the members that are marked as within it. On 16 measured polarisabilities (of hydrides, halides, three metallocenes and OsO4), ωB97M-V is off by a mean of 0.31 Å³ (3.6%), which passes the limit of 6% that was set beforehand, as do its trends."], "members": [{"member": "Hf(SiH3)4", "ωB97M-V": 26.8}, {"member": "Hf(SiH3)Cl3", "ωB97M-V": 17.1}, {"member": "HfCl4", "ωB97M-V": 13.9}]}]}